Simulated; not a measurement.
{"formula": "Ba2CaWO6", "space_group": "C2/m", "property": "dielectric response", "method": {"name": "r²SCAN perturbation theory, at 0 K", "program": "dft", "known_error": "In our tests against measurements, in r²SCAN, electronic permittivities under 5, in transition metals' compounds, were typically 10% off (4 crystals), and static ones from 20 to 40 were 16% off (20, mostly measured at room temperature)."}, "notes": ["The indices and the reflectance, at normal incidence, hold well below the gap and above the vibrations, and the polarisability is by Clausius and Mossotti's relation. A single permittivity is a mean over directions, and the single index and the reflectance follow from the mean electronic permittivity. The principal indices are listed lowest first, and the birefringence is their spread.", "Tensors have x along a and y in the plane of a and b, and a Born tensor is that of the atom at its site's listed position, with a row for each direction of the field. An element's sites are numbered in the structure's order.", "The listed frequencies are harmonic, at Γ and transverse, with each degenerate set given once. Stability away from Γ wasn't calculated.", "The values leave out spin–orbit coupling.", "The remaining notes are on the crystal's structure and ground state.", "In a wide-gap oxide of Ti, V, Nb, Ta, Mo or W, the gap in r²SCAN is typically 0 to 15% below the measured edge of absorption, by our tests."], "caution": "Some of these results are doubtful; see the notes after them.", "values": {"static_permittivity": 26.1, "electronic_permittivity": 4.17, "ionic_permittivity": 22.0, "refractive_index": 2.04, "principal_refractive_indices": [2.04, 2.042, 2.047], "birefringence": 0.008, "reflectance_below_the_gap": 0.117, "electronic_polarisability_Å3_per_formula_unit": 18.2, "static_permittivity_tensor": [[26.1, 0, 1.1], [0, 28.2, 0], [1.1, 0, 24.2]], "electronic_permittivity_tensor": [[4.17, 0, -0.02], [0, 4.17, 0], [-0.02, 0, 4.18]], "born_charges_e": [{"site": "Ba", "mean": 2.74, "tensor": [[2.74, 0, 0.02], [0, 2.73, 0], [-0.1, 0, 2.76]]}, {"site": "Ca", "mean": 3.12, "tensor": [[3.12, 0, -0.15], [0, 3.1, 0], [0.12, 0, 3.14]]}, {"site": "W", "mean": 6.96, "tensor": [[6.99, 0, -0.14], [0, 6.95, 0], [0.15, 0, 6.95]]}, {"site": "O1", "mean": -2.6, "tensor": [[-3.06, 0, -1.09], [0, -1.81, 0], [-1.14, 0, -2.92]]}, {"site": "O2", "mean": -2.59, "tensor": [[-2.36, 0.76, 0.61], [0.77, -2.97, -0.82], [0.55, -0.81, -2.45]]}], "infrared_active_frequencies_cm-1": [100, 103, 112, 197, 204, 222, 254, 255, 255, 301, 305, 308, 577, 578, 583], "permittivity_that_each_adds": [4.67, 4.13, 3.08, 0.0, 0.2, 0.41, 2.41, 2.46, 2.12, 0.25, 0.38, 0.45, 0.48, 0.47, 0.46], "other_optical_frequencies_cm-1": [24, 35, 98, 99, 100, 116, 408, 411, 416, 589, 590, 830], "highest_polar_longitudinal_frequency_cm-1": 720}, "structure": {"cell": {"a": 10.282, "b": 5.933, "c": 5.962, "beta": 125.35}, "sites": [["Ba", "4i", 0.2498, 0, 0.7487], ["Ca", "2a", 0, 0, 0], ["W", "2d", 0, 0.5, 0.5], ["O", "4i", 0.272, 0, 0.2342], ["O", "8j", 0.0195, 0.2708, 0.2922]], "relaxed_in": "r²SCAN", "starting_structure": "a calculated one from the Materials Project"}, "measured": ["The measured highest Raman-active phonon that isn't an LO mode is 834 cm⁻¹, by Raman spectroscopy, on a polycrystal, for the crystal whose published structure has space group I4/m (Andrews et al., Dalton Transactions, 2015).", "A measured frequency includes anharmonicity, which a harmonic one leaves out, and a mode that the measurement doesn't see can lie higher."], "ground_state": {"method": "r²SCAN", "program": "dft", "energy_above_hull_meV_per_atom": 0, "magnetic_order": "none"}, "notes_on_the_results": {"notes": ["Of the 22.0 that the ions add to the mean permittivity, 4.67 comes from the vibration at 100 cm⁻¹ (kinetic energy 52% Ba, 24% O and 23% W), 4.13 from that at 103 cm⁻¹ (52% Ba, 23% W and 22% O) and 3.08 from that at 112 cm⁻¹ (53% Ba, 25% W and 20% O). The polar vibrations' mean frequency, weighted by what each adds and taken over inverse squares, is 133 cm⁻¹.", "The lowest optical vibration's kinetic energy is 99% O, and the highest one's 100% O.", "The lowest vibration at Γ, at 24 cm⁻¹, is too near zero to tell whether the crystal would distort.", "The structure's symmetry forbids piezoelectricity."]}, "run_times": {"this_property": ["r²SCAN DFPT Γ-point phonons, permittivity and Born charges with their ground state (10 atoms, 4×4×4 k-mesh, further k-points of its own for the field's response): 20 s on 16 vCPUs (AMD EPYC)."]}}